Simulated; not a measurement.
{"formula": "GdFe3(BO3)4", "space_group": "R32", "property": "relaxed structure and ground state", "method": {"name": "r²SCAN", "program": "dft", "in_general": "The crystal is relaxed with density functional theory in a plane-wave PAW code, using r²SCAN, a meta-GGA functional, with spin. DFT starts from a learned potential's guess (PET-MAD or PET-OMat) where that lies near the starting structure, and from the starting structure too where the guess goes far. A few collinear magnetic orders are tried wherever a moment survives, and the relaxation keeps the starting symmetry unless such an order lowers it. All this is at 0 K, for perfectly ordered crystals, without zero-point energy, spin–orbit coupling, a Hubbard U or long-range dispersion forces."}, "structure": {"cell": {"a": 9.57, "c": 7.585}, "sites": [["Gd", "3a", 0, 0, 0], ["Fe", "9d", 0.549, 0, 0], ["B", "3b", 0, 0, 0.5], ["B", "9e", 0.4488, 0, 0.5], ["O", "9e", 0.5923, 0, 0.5], ["O", "9e", 0.8561, 0, 0.5], ["O", "18f", 0.0241, 0.2116, 0.1829]], "relaxed_in": "r²SCAN", "starting_structure": "a measured one from the Crystallography Open Database", "before_relaxation": {"space_group": "R32", "cell": {"a": 9.52, "c": 7.544}, "sites": [["Gd", "3a", 0, 0, 0], ["Fe", "9d", 0.5499, 0, 0], ["B", "3b", 0, 0, 0.5], ["B", "9e", 0.4474, 0, 0.5], ["O", "9e", 0.5913, 0, 0.5], ["O", "9e", 0.8558, 0, 0.5], ["O", "18f", 0.0254, 0.2125, 0.1824]]}}, "values": {"volume_Å3_per_atom": 10.03, "density_g_per_cm3": 4.64, "formation_energy_eV_per_atom": -2.401, "cohesive_energy_eV_per_atom": 6.24, "band_gap_eV": 1.92, "least_direct_gap_eV": 1.95, "magnetic_order": "antiferromagnetic", "net_spin_moment_μB_per_formula_unit": 0.0, "largest_atomic_spin_moment_μB": 6.9}, "measured": ["Measured at 297 K: a = 9.520 Å and c = 7.544 Å (Klimin et al., Acta Crystallographica B, 2005; COD 2100206). The relaxed volume is 1.6% larger. In the measured cell, the relaxed fractional coordinates put every atom within 0.02 Å of its measured place."], "notes_on_the_results": {"notes": ["Relaxed GdFe₃(BO₃)₄: space group R32, 20 atoms in the primitive cell, 10.03 Å³ per atom, 4.64 g/cm³", "Neighbours: Gd has 6 O at 2.37 Å [distorted GdO₆ trigonal prism; 6 more O at 3.16 Å]. Fe has 6 O (2 at 1.97, 2 at 2.03 and 2 at 2.04 Å) [FeO₆ octahedron, angles 77 to 101°]. B1 and B2 have 3 O at 1.37 to 1.38 Å. O1 and O2 have 1 B at 1.37 to 1.38 Å and 2 Fe at 2.03 to 2.04 Å. O3 has 1 B at 1.37 Å, 1 Fe at 1.97 Å (B–O–Fe 132°) and 1 Gd at 2.37 Å. The shortest Fe–Fe distance is 3.19 Å and Gd–Fe 3.77 Å.", "Formation energy: −2.401 eV per atom, from ferromagnetic hcp Gd (space group P6_3/mmc), ferromagnetic bcc Fe (space group Im-3m), α-rhombohedral B (space group R-3m) and O₂ molecules.", "Magnetism: antiferromagnetic, with no net moment. Fe spins are opposed in all of the Fe–Fe pairs at 3.19 Å and in all at 4.38 Å. Gd spins are opposed in all of the Gd–Gd pairs at 6.08 Å and in none at 7.49 Å. The moments within atomic spheres, whose radii are about 0.4 of each atom's shortest bond and so grow with it, are Gd ±6.90, Fe ±3.95, O3 ±0.07 μB.", "This is the lowest state found from ten collinear starts. On the structure relaxed from parallel spins, rougher runs with fewer k-points give the states these energies in meV per Gd or Fe atom, by the share of pairs that are opposed: this order (all of Fe–Fe at 3.18 Å, all at 4.39 Å and none of Fe–Gd at 3.78 Å), −26; all of Fe–Fe at 3.18 Å, all at 4.39 Å and all of Fe–Gd at 3.78 Å, −24; all of Fe–Fe at 3.18 Å, 1/3 at 4.39 Å and 2/3 of Fe–Gd at 3.78 Å, −22; parallel, 0; Fe opposed to Gd (none of Fe–Fe at 3.18 Å, none at 4.39 Å and all of Fe–Gd at 3.78 Å), +1.1. With each relaxed and with the full k-points, this state lies 27 meV per Gd or Fe atom below parallel spins. The list leaves out further states, from −20 up.", "Band gap (r²SCAN): 1.92 eV, indirect. The least direct gap is 1.95 eV. That is in the zone of the magnetic cell, which is twice as large as the crystal's primitive cell and folds its bands."]}, "run_times": {"this_calculation": ["r²SCAN single point, 9 runs (spin-polarised): from 10 s (20 atoms, 28 k-points, light settings) to 23 s (40 atoms, 14 k-points, light settings) on 4 vCPUs (AMD EPYC), summing to 2.0 min.", "r²SCAN single point, 5 runs (spin-polarised): from 10 s (40 atoms, 16 k-points, light settings) to 29 s (40 atoms, 108 k-points) on 16 vCPUs (AMD EPYC), summing to 79 s.", "r²SCAN relaxation, 2 runs (spin-polarised): 10 s (20 atoms, 54 k-points, 6 steps) and 33 s (40 atoms, 3×3×3 k-mesh, 5 steps) on 16 vCPUs (AMD EPYC).", "r²SCAN single point with band energies, 2 runs (40 atoms, 108 k-points, spin-polarised): 30 s (bands at 27 k-points) and 40 s (bands at 43 k-points) on 16 vCPUs (AMD EPYC).", "Together these used 59 vCPU-minutes."]}}